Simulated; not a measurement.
{"material": "amorphous As₃₅Se₄₅S₂₀", "family": "infrared chalcogenide glasses", "design": {"base": "Se", "second": "As", "second_percent": 35, "third": "S", "third_percent": 20, "fourth": null, "fourth_percent": 0}, "nominal_atomic_percent": {"As": 35.0, "S": 20.0, "Se": 45.0}, "method": "One cell of this glass, which learned potentials quenched from the melt and DFT then relaxed. One cell's values scatter about the glass's. The melts were cooled under a load, which was chosen to bring six trial glasses near their measured densities. So fast a quench leaves more disorder than a real glass has, and the composition may really crystallise or unmix. VASP then calculated the cells in r²SCAN+rVV10 at one k-point, without spin. A cell counts as relaxed if no force is over 0.15 eV/Å. A learned potential proposes how the ions follow a strain or a field, and directions in which it slides are pinned. That can leave one cell's modulus a fifth too high. The moduli are Voigt's averages, an upper bound. Neighbours are counted within 0.4 Å of the sum of their covalent radii but not across four-membered rings, and their means are over the atoms. The mean bond length averages each kind of bond's median. The formation energy is from the elements' crystals and molecules, whose runs had their own cutoff and k-meshes, with no correction. The electrons' responses are plain r²SCAN's. The spectrum is of independent electrons on a finer mesh, with the empty bands raised by HSE06's shift. Tauc's line is fitted where α is 100,000 to 400,000 per cm. The index is at 1550 nm, from that spectrum alone. The index leaves out the defects' absorption, below the Tauc gap or under 0.25 eV in r²SCAN. A nearly gapless cell's index can be a fifth from the others'.", "check_against_measurements": {"summary": "Against measurements on chalcogenide films and glasses, this method's mean error, and its root-mean-square error in a change, were: density 3% low and 4% (32 cases, and 1 with no value); Young's modulus 14% low and 20% (32 cases); index 7% high and 11% (18 cases); dielectric constant κ 4% high and 24% (8 cases, and 2 with no value); Tauc gap 22% low and 29% (27 cases). Over amorphous materials of all sorts, they were 1% high and 2% for 50 bond lengths, and 1% high and 13% for 53 coordination numbers. Between like materials the Tauc gap did no better than predicting no change. There were too few cases to judge dielectric constant κ. No formation energy or thermal conductivity was compared.", "properties": {"density": {"bar": "met", "least_change_taken_as_resolved": "10%"}, "Young's modulus": {"bar": "missed, with an error in a change of 20%, against a bar of 13% and 44% for predicting no change", "least_change_taken_as_resolved": "22%"}, "refractive index": {"bar": "missed, with an error in a change of 11%, against a bar of 3.5% and 22% for predicting no change", "least_change_taken_as_resolved": "13%"}, "mean bond length": {"bar": "missed, with an error in a change of 2.7% among films, against a bar of 2% and 22% for predicting no change", "least_change_taken_as_resolved": "4%"}, "mean coordination number": {"bar": "missed, with an error in a change of 13% (15% among films), against a bar of 10% and 69% for predicting no change", "least_change_taken_as_resolved": "17%"}}, "failed": {"Tauc gap, between like materials": "an error in a change of 29%, against a bar of 9% and 24% for predicting no change"}}, "atoms_in_the_cell": {"As": 36, "S": 20, "Se": 46}, "density_g_per_cm3": 4.067, "youngs_modulus_gpa": 17.459, "mean_coordination": 2.373, "mean_bond_length_angstrom": 2.379, "formation_energy_ev_per_atom": -0.03, "static_dielectric_constant": 11.136, "refractive_index": 2.811, "tauc_gap_ev": 1.578, "bulk_modulus_gpa": 14.516, "shear_modulus_gpa": 6.717, "electronic_dielectric_constant": 8.139, "hse06_gap_between_levels_at_gamma_ev": 0.929, "failures": [], "structure_from_the_learned_potential": {"cubic_cell_side_angstrom": 14.262, "positions_angstrom": {"As": [[9.244, 3.74, 9.01], [3.343, 9.971, 3.954], [11.267, 9.833, 12.066], [2.858, 9.587, 13.677], [5.08, 11.723, 12.997], [7.398, 6.315, 8.281], [8.261, 9.787, 10.297], [8.063, 10.693, 1.962], [13.347, 13.015, 0.847], [3.723, 0.614, 13.741], [2.112, 6.858, 4.613], [8.879, 0.51, 7.76], [9.344, 0.304, 0.824], [8.494, 11.302, 5.727], [5.742, 12.333, 9.15], [14.07, 13.944, 6.937], [5.848, 9.228, 7.37], [5.674, 3.58, 5.034], [1.299, 7.204, 11.84], [11.569, 12.393, 4.976], [5.125, 0.716, 7.137], [7.483, 6.257, 3.692], [1.326, 13.053, 3.906], [4.624, 6.81, 2.362], [3.027, 4.752, 7.117], [12.83, 9.24, 0.473], [0.017, 4.046, 12.435], [9.562, 2.402, 3.376], [7.391, 3.885, 13.429], [7.416, 8.291, 13.524], [12.793, 7.348, 5.247], [8.483, 5.272, 11.606], [1.288, 2.462, 4.968], [12.366, 5.884, 0.23], [12.465, 13.567, 11.555], [1.713, 14.028, 10.142]], "S": [[7.759, 4.453, 5.041], [5.213, 4.015, 12.891], [0.184, 5.768, 5.091], [11.913, 13.236, 7.076], [5.076, 7.26, 7.994], [1.745, 2.888, 7.139], [10.519, 9.789, 9.97], [7.382, 10.194, 4.076], [7.98, 8.503, 1.474], [9.951, 5.775, 8.562], [6.839, 6.373, 10.54], [3.115, 11.961, 2.983], [14.058, 7.362, 0.796], [2.808, 11.672, 12.757], [1.887, 5.267, 12.813], [4.946, 10.004, 0.239], [6.301, 5.321, 1.973], [1.739, 9.062, 7.226], [5.224, 10.135, 9.348], [9.98, 4.305, 2.205]], "Se": [[13.584, 3.827, 0.499], [11.487, 8.945, 2.448], [11.13, 5.606, 5.435], [12.588, 5.753, 12.064], [5.495, 13.509, 0.358], [10.724, 10.283, 5.752], [0.237, 10.851, 1.157], [5.763, 12.651, 6.724], [10.08, 1.837, 13.377], [3.531, 8.105, 11.867], [13.418, 1.469, 5.427], [8.194, 12.022, 9.472], [9.424, 6.98, 13.013], [8.225, 8.521, 7.657], [6.35, 1.26, 5.105], [10.485, 11.025, 2.112], [2.812, 13.053, 8.388], [14.02, 0.82, 9.07], [3.027, 1.873, 10.491], [11.833, 4.674, 3.33], [5.389, 7.064, 4.65], [13.457, 11.941, 10.07], [2.779, 0.545, 4.668], [1.045, 6.407, 9.566], [2.71, 5.384, 2.778], [10.097, 0.563, 9.909], [13.871, 9.875, 7.226], [8.198, 10.44, 12.802], [11.037, 12.146, 12.845], [9.34, 13.273, 4.587], [13.597, 9.995, 11.37], [11.153, 2.662, 10.029], [0.804, 0.064, 1.934], [6.814, 1.156, 8.863], [0.005, 13.998, 13.141], [5.225, 3.806, 7.412], [11.171, 0.86, 2.299], [1.286, 8.829, 3.43], [4.308, 2.879, 0.284], [7.719, 1.669, 2.005], [9.652, 2.573, 6.904], [2.91, 4.958, 9.506], [12.751, 7.877, 7.598], [4.705, 0.661, 11.58], [7.984, 1.816, 12.311], [2.892, 10.65, 6.313]]}}, "structure_relaxed_by_dft": {"cubic_cell_side_angstrom": 14.171, "positions_angstrom": {"As": [[9.558, 3.809, 8.82], [2.994, 9.87, 3.804], [11.434, 9.633, 11.682], [2.927, 9.555, 13.854], [5.097, 11.752, 13.043], [6.906, 6.207, 8.366], [8.186, 9.59, 10.307], [7.993, 10.626, 2.007], [12.853, 12.879, 0.283], [3.751, 0.697, 13.764], [2.044, 6.853, 4.525], [9.321, 0.42, 7.919], [9.217, 0.195, 1.134], [8.334, 11.175, 5.897], [5.881, 12.259, 9.162], [14.105, 0.015, 6.814], [5.642, 9.153, 7.404], [5.587, 3.715, 5.319], [1.287, 7.214, 11.812], [11.356, 12.503, 5.004], [5.367, 0.755, 7.329], [7.554, 6.22, 3.894], [0.989, 12.88, 3.319], [4.765, 6.812, 2.352], [2.937, 4.588, 7.135], [12.222, 9.06, 0.616], [0.023, 3.934, 12.381], [9.426, 2.432, 3.549], [7.408, 3.866, 13.392], [7.467, 8.167, 13.562], [12.653, 6.999, 5.263], [8.372, 5.191, 11.452], [1.363, 2.421, 4.546], [12.146, 5.722, 0.189], [12.351, 13.247, 10.712], [1.765, 13.951, 9.941]], "S": [[7.708, 4.496, 5.376], [5.222, 4.021, 12.86], [0.292, 5.575, 5.199], [12.01, 13.319, 7.089], [4.833, 7.16, 8.124], [2.43, 2.429, 6.555], [10.393, 9.208, 9.768], [7.294, 10.17, 4.117], [8.255, 8.439, 1.528], [10.309, 5.768, 8.291], [6.597, 6.331, 10.644], [2.797, 11.687, 2.535], [13.673, 7.324, 0.825], [2.809, 11.631, 12.889], [1.894, 5.22, 12.652], [5.087, 9.974, 0.328], [6.404, 5.225, 2.177], [1.799, 9.391, 7.165], [5.169, 10.128, 9.396], [9.9, 4.303, 2.345]], "Se": [[13.524, 3.781, 0.542], [11.533, 9.344, 2.917], [11.093, 5.254, 5.703], [12.514, 5.633, 11.928], [5.487, 13.489, 0.552], [10.666, 10.4, 5.944], [14.011, 10.726, 0.435], [5.896, 12.608, 6.726], [10.012, 1.641, 13.564], [3.537, 8.086, 12.028], [13.352, 1.708, 5.269], [8.295, 11.835, 9.468], [9.406, 6.877, 12.815], [7.929, 8.345, 7.517], [6.161, 1.367, 5.15], [10.382, 11.252, 2.236], [2.958, 13.163, 8.164], [14.065, 1.137, 8.963], [2.998, 1.84, 10.555], [11.826, 4.587, 3.377], [5.424, 7.15, 4.661], [13.208, 11.37, 9.018], [2.579, 0.339, 4.1], [1.094, 6.664, 9.436], [2.71, 5.509, 2.633], [10.31, 0.681, 10.365], [13.743, 9.823, 6.862], [8.238, 10.291, 12.719], [10.866, 11.968, 12.149], [9.041, 13.318, 4.977], [13.707, 9.943, 10.795], [11.228, 2.819, 10.48], [0.516, 14.152, 1.352], [7.242, 1.233, 8.9], [13.749, 14.03, 12.494], [5.163, 3.819, 7.73], [11.049, 0.868, 2.567], [0.885, 8.748, 3.526], [4.299, 2.988, 0.392], [7.6, 1.668, 2.153], [10.3, 2.369, 6.992], [2.345, 4.634, 9.478], [12.683, 7.851, 7.559], [4.764, 0.699, 11.615], [7.956, 1.71, 12.411], [2.615, 11.014, 5.981]]}}, "run_times": ["melt and quench on a learned NEP in LAMMPS, and an anneal on PET-MAD-S 1.6, 6 runs (98 to 102 atoms): 1,254 to 1,806 s each on 4 vCPUs (AMD EPYC).", "r²SCAN+rVV10 relaxation in VASP, 6 runs (98 to 102 atoms): 497 to 2,151 s each on 16 vCPUs (AMD EPYC).", "r²SCAN response to a field in VASP, 4 runs (98 to 102 atoms): 1,956 to 2,791 s each on 16 vCPUs (AMD EPYC).", "r²SCAN+rVV10 force constants in VASP, 4 runs (98 to 102 atoms): 728 to 1,399 s each on 16 vCPUs (AMD EPYC).", "r²SCAN+rVV10 elastic constants in VASP, 6 runs (98 to 102 atoms): 788 to 1,705 s each on 16 vCPUs (AMD EPYC, Intel Xeon).", "HSE06 levels in VASP, 4 runs (98 to 102 atoms): 197 to 268 s each on 16 vCPUs (AMD EPYC).", "r²SCAN optical spectrum in VASP, 4 runs (98 to 102 atoms): 378 to 904 s each on 16 vCPUs (AMD EPYC, Intel Xeon)."]}